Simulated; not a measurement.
{"formula": "C3H10Cl2N2Pd", "space_group": "Pbcm", "property": "spin–orbit splittings at the band edges", "method": {"name": "r²SCAN with spin–orbit coupling", "program": "dft", "known_error": "In our tests on 11 semiconductors with no atom heavier than tellurium, r²SCAN's split-off energies were typically 5% under the measured ones (in Carrier and Wei, arXiv:cond-mat/0403409), while its gaps are usually too narrow, and its spin splittings have had only one test against measurement (Sakano et al., arXiv:1205.3005)."}, "notes": ["The bands, and so the gap, were made self-consistent with spin–orbit coupling, with no atom moved.", "The crystal has an inversion, which with time reversal keeps every level twofold, so no band's spins are split."], "caution": "The crystal's structure or ground state is in some doubt; see the notes after the results.", "values": {"r²SCAN_gap_without_the_coupling_eV": 1.83, "r²SCAN_gap_with_the_coupling_eV": 1.81, "valence_top_at": "Γ", "conduction_bottom_at": "Γ", "valence_spin_splitting_meV": 0, "valence_spin_splitting_coefficient_α_eV_Å": 0, "conduction_spin_splitting_meV": 0, "conduction_spin_splitting_coefficient_α_eV_Å": 0}, "structure": {"cell": {"a": 8.212, "b": 6.907, "c": 12.716}, "sites": [["N", "8e", 0.1749, 0.0882, 0.1321], ["H", "4d", 0.3839, 0.292, 0.25], ["H", "4d", 0.4552, 0.6225, 0.25], ["H", "8e", 0.1333, 0.0073, 0.0705], ["H", "8e", 0.1645, 0.2311, 0.1111], ["H", "8e", 0.3605, 0.6131, 0.6533], ["H", "8e", 0.4177, 0.0965, 0.0825], ["Pd", "4d", 0.007, 0.0653, 0.25], ["C", "4d", 0.4124, 0.137, 0.25], ["C", "8e", 0.3481, 0.044, 0.1504], ["Cl", "8e", 0.1876, 0.5604, 0.1154]], "relaxed_in": "r²SCAN+rVV10", "starting_structure": "a measured one from the Crystallography Open Database"}, "ground_state": {"method": "r²SCAN+rVV10", "program": "dft", "energy_above_hull_meV_per_atom": 131, "magnetic_order": "none"}, "notes_on_the_results": {"notes": ["Without the coupling, neither edge is a threefold level that lies clear of the other bands, so no split-off energy is given.", "The remaining notes are on the crystal's structure and ground state.", "Its volume ends 7% smaller than in the measured structure from which it began. The calculation leaves out thermal and zero-point expansion.", "In our tests on crystals of molecules, so narrow a gap in r²SCAN+rVV10 was typically 25 to 40% narrower than HSE06's."]}, "run_times": {"this_property": ["r²SCAN single point, 2 runs (72 atoms): 10 s (18 k-points) and 20 s (72 k-points) on 16 vCPUs (Intel Xeon).", "r²SCAN single point with band energies, 2 runs (72 atoms, 18 k-points): 29 s (bands at 60 k-points) and 30 s (bands at 5 k-points) on 16 vCPUs (Intel Xeon).", "r²SCAN+SOC single point with band energies (72 atoms, 18 k-points, with a search for the band edges over many further k-points): 38 s on 16 vCPUs (Intel Xeon).", "Together these used 34 vCPU-minutes."]}}